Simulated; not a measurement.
{"property": "capture of carriers at a defect's level", "host": "silicon", "formula": "Si", "space_group": "Fd-3m", "defect": "an interstitial Ta", "symbol": "Ta_i", "level": "(+1/0)", "series": ["Capture at the levels of Ta_i in silicon", "Capture at the (+1/0) level of Ta_i in silicon, alone and with a neighbouring defect", "Capture at the (+1/0) level of interstitials in silicon", "Capture at the (+1/0) level of interstitial Ta, in several hosts"], "method": "Every value is calculated by DFT, and not measured, in our plane-wave PAW DFT code. Each is under its method's name: the screened hybrid HSE06; DD-r²SCAN, which is r²SCAN with a share of 1/ε∞ = 0.089 of unscreened exact exchange; the middle-range hybrid HISS; or plain r²SCAN, whose gap is too narrow. The cell has 216 sites, on r²SCAN's lattice, with a shifted 2×2×2 k-mesh and smooth cutoffs centred on 300 eV (HSE06 and HISS) and 330 eV (DD-r²SCAN and r²SCAN). Each charge's start came from a search of many sites, shapes and spins in r²SCAN and HSE06. HSE06 relaxed those starts. To find two states that a downhill path joins, one charge's structure is then given the other charge and relaxed. Each method relaxed both states at those spins, and followed each along the line through the minima, with closed shells kept unpolarised. Lower electronic states were searched for at both minima's structures, and not at the other points. The points take a looser SCF tolerance than the default, which moved a test's energy by under 0.2 meV. Where the carrier leaves its orbital on the defect, the difference of the two curves is extended as a straight line. Levels have Kumagai and Oba's correction (Phys. Rev. B 89, 195205), and count from that method's own band edges. Cross-sections follow Alkauskas, Yan and Van de Walle (Phys. Rev. B 90, 075202), on each method's anharmonic curves. All take HSE06's electron–phonon coupling with the bands within 26 meV of the edge, uncorrected for the cell's charge, and a point charge's Sommerfeld factor at HSE06's harmonic mean mass. That analysis is by our own code. There is no spin–orbit coupling, dispersion term, vibrational entropy or narrowing of the gap by vibrations.", "lab_check": {"result": "This kind missed most of the marks that were set before it was compared with measurements. Only its levels passed. The figures are HSE06's, mostly for Si, Ge and GaN, and no gate oxide or silicon nitride was checked.", "levels": "Passed in HSE06 and DD-r²SCAN, and missed in the other two. 55 of 57 were found, and missed by 0.13 eV on average (10% of the gap), and by up to 0.67. DD-r²SCAN's missed by 0.13, HISS's by 0.18 and r²SCAN's by 0.28. Differences within a host missed by 0.14 eV, which is 90% of their mean size, though those over 0.2 eV had the right sign in 93% of pairs. The only three in oxides (Ga₂O₃ and ZnO) were all about 0.4 eV too shallow (34 to 71% of their depth). HSE06's gaps of GaN and AlN are 8% too narrow, and the other hybrids' 5 to 16% too wide. Oxides' gaps may be further off.", "relaxation_energies": "Missed. 20 were too large by 0.17 eV on average (53% of the measured mean), as an offset and not a factor, and the other hybrids' were larger still. In GaN about 0.07 eV of that comes from how the measured ones are defined. Changes within a host were good to 28%, and those over 0.1 eV had the right sign in 96% of pairs. Ten phonon energies were 37% too low, largely as they leave out the ions beyond the cell.", "light": "Missed. All 16 energies were too low, by 0.45 eV on average (17%; DD-r²SCAN's missed by 12% and HISS's by 11%) and by up to 1.3 in ZnO, though changes over 0.2 eV within a host all had the right sign. Ten widths in GaN were within 11% on average, but their order was unreliable.", "cross_sections": "Missed badly. 30 of 44 got a value. The 16 that release under three times their relaxation energy were off by a median factor of 10, and by up to 10⁵. The other 14 were off by a median factor of about 6,000, and by up to 10¹⁰ or more, nearly all too low, as were all 7 at attractive centres.", "barriers": "Missed. The cross-sections' own had a value for only 11, which missed by 0.02 eV on average, or as much as their size. Of the 16 classical barriers on the curves, 8 were under 0.1 eV, and the rest were 0.12 to 2.3 eV. So a high barrier or a small cross-section here doesn't show that the real capture is slow."}, "known_error": "A random sample, of 69 levels of 25 defects, was repeated in HSE06 in a cell about twice as large, at one k-point. In gaps over 2 eV the levels moved by 0.3% of the gap on average, the relaxation energies by 1.5% of their mean and the barriers by 5% of theirs. In narrower gaps those were 1.3%, 7% and 27%, the last mostly in a few cases. Cross-sections typically moved under twofold, but at worst by over 10⁵ (in Ge). By the later, fuller set of those repeats, about one in nine distances between the minima, and one in seven Huang–Rhys factors, moved by 10% or more. Searching 26 crossings in all coordinates changed their barriers by about 20% of their mean, and lowered 5 by over 0.1 eV. In a small cell, VASP's HSE06 repeated 172 sums of the two relaxation energies to 0.3% of their mean in the wider gaps, and to 0.5% in the narrower. In one more it ended in another electronic state, and was 55% higher. A barrier that rests on an extended curve is rough. Searching 47 defects again, with three times the random moves, found a state that was over 0.1 eV lower at 5 of their 154 stable charges (3%), all in oxides.", "definitions": "Q is the mass-weighted distance along the straight line from the higher charge's minimum (x = 0) to the lower's (x = 1). A charge's relaxation energy is its energy at the other's structure above its own minimum. Its phonon energy is from the cell's curvature along Q about that minimum, and its Huang–Rhys factor counts the phonons in its relaxation. A barrier on the curves is the least classical energy at which the two states meet, with the carrier at its band's edge. Tunnelling or a crossing off the line can make a real activation energy far lower, and a repulsive centre's field adds to it. Marcus's is (released − λ)²/4λ, for the mean relaxation energy λ, where the two are within twofold. A capture is inverted if it releases more than the final charge's relaxation energy. Light's energies are vertical ones, between the level and that band's edge. They're given where they lie in the gap and both charges keep the carrier on the defect, and don't show that it glows. A width is at half height, for a Gaussian. It takes one vibration along the line for all those in the cell, and so is narrower than they would give wherever soft and stiff ones both take part. A cross-section is for direct capture by many phonons alone, into one final structure, and is the coefficient over √(3kT/m), with the density-of-states mass. It leaves out capture through excited or hydrogen-like states, other vibrations, Auger capture and light, so a real one can be far larger. The carrier is taken to be in its band, though many oxides trap holes by themselves. A host's atom between the sites, with an empty site beside it, has sometimes just swung aside by about 1 Å, with its bonds whole. A small v is a vacancy.", "notes_with_values_in_HSE06_unless_they_name_another_method": ["Some of these results are doubtful; see the notes after them."], "band_gap_eV": {"HSE06": 1.14, "DD-r²SCAN": 1.15, "HISS": 1.42, "r²SCAN": 0.77}, "level_above_valence_band_eV": {"HSE06": 0.63, "DD-r²SCAN": 0.59, "HISS": 0.88, "r²SCAN": 0.35}, "distance_between_the_minima_u½Å": {"HSE06": 1.11, "DD-r²SCAN": 1.07, "HISS": 1.12, "r²SCAN": 1.02}, "longest_move_of_an_atom_Å": {"HSE06": 0.08, "DD-r²SCAN": 0.07, "HISS": 0.08, "r²SCAN": 0.07}, "states": [{"charge": 1, "net_spin_μB": 2, "structure_in_HSE06": "One Ta lies between the sites, with 10 Si at 2.44 to 2.81 Å.", "relaxation_energy_eV": {"HSE06": 0.08, "DD-r²SCAN": 0.08, "HISS": 0.09, "r²SCAN": 0.07}, "phonon_energy_meV": {"HSE06": 24, "DD-r²SCAN": 24, "HISS": 25, "r²SCAN": 24}, "Huang_Rhys_factor": {"HSE06": 3.5, "DD-r²SCAN": 3.3, "HISS": 3.7, "r²SCAN": 2.9}}, {"charge": 0, "net_spin_μB": 1, "structure_in_HSE06": "One Ta lies between the sites, with 10 Si at 2.45 to 2.80 Å.", "relaxation_energy_eV": {"HSE06": 0.08, "DD-r²SCAN": 0.08, "HISS": 0.09, "r²SCAN": 0.07}, "phonon_energy_meV": {"HSE06": 24, "DD-r²SCAN": 25, "HISS": 25, "r²SCAN": 24}, "Huang_Rhys_factor": {"HSE06": 3.4, "DD-r²SCAN": 3.2, "HISS": 3.5, "r²SCAN": 2.8}}], "electron_capture": {"reaction": "Ta_i(+1) + e⁻ → Ta_i(0)", "centre": "attractive", "energy_released_eV": {"HSE06": 0.51, "DD-r²SCAN": 0.56, "HISS": 0.54, "r²SCAN": 0.42}, "barrier_rests_on_an_extended_curve_in": "HSE06, DD-r²SCAN, HISS and r²SCAN", "barrier_on_the_curves_eV": {"HSE06": 0.64, "DD-r²SCAN": 0.82, "HISS": 0.63, "r²SCAN": 0.53}, "Marcus's_barrier_eV": {"HSE06": 0.56, "DD-r²SCAN": 0.72, "HISS": 0.55, "r²SCAN": 0.45}, "emitted_light_eV": {"HSE06": 0.43, "DD-r²SCAN": 0.48, "HISS": 0.45, "r²SCAN": 0.35}, "its_width_at_0_K_eV": {"HSE06": 0.1, "DD-r²SCAN": 0.1, "HISS": 0.11, "r²SCAN": 0.09}, "absorbed_light_that_frees_the_carrier_eV": {"HSE06": 0.59, "DD-r²SCAN": 0.64, "HISS": 0.63, "r²SCAN": 0.49}, "doubts_on_the_cross_section": "In HSE06 the capture releases over three times its relaxation energy, where one vibration gives far too little, and other routes usually take over. An attractive centre often captures much faster through its hydrogen-like states.", "direct_multiphonon_cross_section_at_300_K_cm²": {"HSE06": 2.8e-19, "DD-r²SCAN": 1.3e-20, "HISS": 3.1e-19, "r²SCAN": 3.8e-18}, "its_range_among_the_hybrids_in_decades": 1.4, "in_HSE06": {"coupling_eV_per_u½Å": 0.034, "coupling_taken_at": "Ta_i(0)", "Sommerfeld_factor_at_300_K": 7.4, "coefficient_at_300_K_cm³_per_s": 5.8e-12, "cross_section_cm²": {"150 K": 8.6e-21, "450 K": 3.5e-18}, "its_activation_energy_near_300_K_eV": 0.16}}, "hole_capture": {"reaction": "Ta_i(0) + h⁺ → Ta_i(+1)", "centre": "neutral", "energy_released_eV": {"HSE06": 0.63, "DD-r²SCAN": 0.59, "HISS": 0.88, "r²SCAN": 0.35}, "barrier_rests_on_an_extended_curve_in": "HSE06, DD-r²SCAN, HISS and r²SCAN", "barrier_on_the_curves_eV": {"HSE06": 1.14, "DD-r²SCAN": 1.0, "HISS": 2.26, "r²SCAN": 0.33}, "Marcus's_barrier_eV": {"HSE06": 0.92, "DD-r²SCAN": 0.83, "HISS": 1.73, "r²SCAN": 0.29}, "emitted_light_eV": {"HSE06": 0.55, "DD-r²SCAN": 0.51, "HISS": 0.79, "r²SCAN": 0.28}, "its_width_at_0_K_eV": {"HSE06": 0.1, "DD-r²SCAN": 0.1, "HISS": 0.11, "r²SCAN": 0.09}, "absorbed_light_that_frees_the_carrier_eV": {"HSE06": 0.71, "DD-r²SCAN": 0.67, "HISS": 0.97, "r²SCAN": 0.42}, "doubts_on_the_cross_section": "In HSE06 the capture releases over three times its relaxation energy, where one vibration gives far too little, and other routes usually take over. The coupling is that of one of several orbitals of nearly the same energy, so the carrier's own may differ.", "direct_multiphonon_cross_section_at_300_K_cm²": {"HSE06": 2.7e-24, "DD-r²SCAN": 2.3e-23, "HISS": "under 1e-24", "r²SCAN": 1.3e-18}, "in_HSE06": {"coupling_eV_per_u½Å": 0.0098, "coupling_taken_at": "Ta_i(0)", "Sommerfeld_factor_at_300_K": 1.0, "coefficient_at_300_K_cm³_per_s": 4.2e-17, "cross_section_cm²": {"150 K": "under 1e-24", "450 K": 9e-23}, "its_activation_energy_near_300_K_eV": 0.21}}, "agreement_between_methods": {"the_level_lies": {"in the gap's upper half": "HSE06, DD-r²SCAN and HISS", "in the gap's lower half": "r²SCAN"}, "the_lower_barrier_on_the_curves_is": {"the electron's": "HSE06, DD-r²SCAN and HISS", "the hole's": "r²SCAN"}, "the_electron's_capture_is": {"inverted": "HSE06, DD-r²SCAN, HISS and r²SCAN"}, "the_hole's_capture_is": {"inverted": "HSE06, DD-r²SCAN, HISS and r²SCAN"}, "range_of_λ_among_the_hybrids_as_percent_of_its_mean": 13}, "atoms_in_HSE06": {"orbital_that_takes_the_carrier": "By Löwdin's projections at x = 0.5 and one k-point, which can make like atoms differ, it has 35% on Ta1 (mostly d) and 13% on Si7 (mostly p), and 7% on the half of the atoms that is furthest from the defect.", "bonds_and_near_distances_that_change_most_Å_from_+1_to_0": ["Si9–Ta1 2.808 → 2.739", "Si7–Ta1 2.748 → 2.803", "Si6–Si2 2.442 → 2.392", "Si5–Si2 2.443 → 2.393", "Si8–Si1 2.462 → 2.414", "Si10–Si1 2.461 → 2.414"], "columns": "atom | place at x = 0, in Å from the defect's middle | move to x = 1, in Å | moments at x = 0 and 1, in μB", "nearest_atoms": ["Ta1 | 0.00 0.00 0.00 | -0.01 0.00 0.00 | 0.74 0.36", "Si1 | 1.41 1.41 -1.41 | -0.04 0.03 -0.03 | 0.06 0.03", "Si2 | 1.48 -1.42 1.42 | -0.03 -0.04 0.04 | 0.07 0.03", "Si3 | -1.42 -1.42 -1.48 | -0.02 0.04 0.04 | 0.07 0.03", "Si4 | -1.42 1.48 1.42 | -0.02 -0.04 -0.05 | 0.07 0.03", "Si5 | -0.01 -0.01 2.75 | 0.03 -0.02 -0.01 | 0.11 0.06", "Si6 | -0.01 -2.75 0.01 | 0.03 0.01 0.02 | 0.11 0.06", "Si7 | -2.75 -0.01 0.01 | -0.06 0.01 -0.01 | 0.11 0.02", "Si8 | -0.02 2.81 0.02 | 0.02 -0.01 -0.02 | 0.05 0.02", "Si9 | 2.81 -0.02 0.02 | -0.08 -0.01 0.01 | 0.05 0.06", "Si10 | -0.02 -0.02 -2.81 | 0.02 0.02 0.01 | 0.05 0.02"]}, "curves_in_HSE06": {"columns": "x | Q in u½Å | the cell's energy in eV above its own minimum, of Ta_i(+1) | of Ta_i(0). Brackets mark a point that the curve leaves out, as one charge's electrons are changing their state there or before it, and a dash one that wasn't obtained.", "points": ["-5.40 | -6.00 | 2.590 | –", "-3.96 | -4.39 | 1.395 | –", "-2.62 | -2.91 | 0.607 | –", "-1.31 | -1.45 | 0.147 | (0.209)", "0.00 | 0.00 | 0.000 | 0.081", "0.25 | 0.28 | 0.005 | 0.046", "0.50 | 0.56 | 0.021 | 0.021", "0.75 | 0.83 | 0.046 | 0.005", "1.00 | 1.11 | 0.082 | 0.000", "2.29 | 2.55 | (0.275) | 0.158", "3.48 | 3.87 | – | 0.625", "4.63 | 5.14 | – | 1.415", "5.82 | 6.46 | – | 2.608"]}, "host_crystal": {"primitive_cell_Å": ["0.0000 2.7221 -2.7221", "-2.7221 -2.7221 0.0000", "0.0000 2.7221 2.7221"], "supercell_matrix": [[-3, -6, -3], [-3, 0, 3], [-3, 0, -3]], "nearest_image_Å": 16.3, "means_over_directions_in_HSE06": {"optical_permittivity": 11.22, "static_permittivity": 11.2}, "masses_of_one_band_and_valley_in_HSE06": {"electron": {"density_of_states": 0.32, "harmonic_mean": 0.26}, "hole": {"density_of_states": 0.57, "harmonic_mean": 0.22}}}, "notes_on_the_results": {"notes_with_values_in_HSE06_unless_they_name_another_method": ["Ta_i(+1) has parallel spins that are shared among several atoms, which a hybrid's single determinant may favour too much.", "In the search for starts Ta_i(+1) had another spin within 0.1 eV, so its spin is undecided."]}, "run_times": ["HSE06 relaxation and search for lower electronic states in our DFT code, 3 runs (217 atoms): 40 to 59 s each on one H100.", "HSE06 in our DFT code: both charges' relaxations, the points of both curves, and the searches for lower electronic states (217 atoms): 508 s on one H100.", "HSE06 relaxation of the perfect supercell, and band edges in the primitive cell, in our DFT code (216 atoms): 23 s on one H200.", "HSE06 electron–phonon couplings with the band edges in our DFT code (217 atoms): 345 s on one H100.", "DD-r²SCAN in our DFT code: both charges' relaxations, the points of both curves, and the searches for lower electronic states (217 atoms): 485 s on one H100.", "DD-r²SCAN relaxation of the perfect supercell, and band edges in the primitive cell, in our DFT code (216 atoms): 18 s on one H200.", "HISS in our DFT code: both charges' relaxations, the points of both curves, and the searches for lower electronic states (217 atoms): 411 s on one H100.", "HISS relaxation of the perfect supercell, and band edges in the primitive cell, in our DFT code (216 atoms): 29 s on one H100.", "r²SCAN in our DFT code: both charges' relaxations, the points of both curves, and the searches for lower electronic states (217 atoms): 2,227 s on 32 vCPUs (AMD EPYC).", "r²SCAN relaxation of the perfect supercell, and band edges in the primitive cell, in our DFT code (216 atoms): 31 s on 32 vCPUs (AMD EPYC)."]}